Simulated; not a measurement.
{"formula": "C10H13Cl3N4Ni", "space_group": "Cc", "property": "electric field gradients and quadrupole couplings", "method": {"name": "r²SCAN+rVV10", "program": "our DFT code", "known_error": "In our tests on 74 crystals, none a known magnet or with a U, 83 quadrupole couplings lay typically 10% from the measured ones, but small ones can be far off, and in four salts with nearly degenerate d orbitals Fe's Mössbauer splittings were mostly 1.6 to 3 times too large."}, "notes": ["The gradients are for atoms at rest. Vzz is the tensor's principal value of largest size. A coupling is the size of eQVzz/h, for the isotope's tabulated quadrupole moment Q (Stone, IAEA, INDC(NDS)-0833, 2021). A site's number counts its element's sites in the structure's order.", "The gradient at Ni is less sure than the known error says. In our repeats of gradients over 0.3 × 10²¹ V/m² that passed our other checks, our DFT code's and VASP's sizes differed by over a quarter at 17 of 48 sites of Ni and 12 of 44 of Ir, against 4% of all others.", "The gradients are those of the magnetic state, whose order, uneven filling of the orbitals or slight distortion can give a site a gradient or an asymmetry that the structure's symmetry forbids. Where it makes a site's atoms differ, the largest is given. An NQR line leaves out the hyperfine field of that order, which would split it.", "Our tests had no ²H, and no ¹⁴N in a molecule. Where water or a CH₃, NH₃ or NH₄ group turns, a measured coupling is an average, and can be far smaller.", "The remaining notes are on the crystal's structure and ground state.", "Without a U, the gap in r²SCAN+rVV10 of a compound with moments on an open d shell can be several times too narrow.", "r²SCAN+rVV10 can choose the wrong magnetic order, or give one to a crystal that really has none."], "caution": "Some of these results are doubtful; see the notes after them.", "values": {"sites": {"Ni": {"Vzz_1e21_V_per_m2": 5.14, "asymmetry": 0.38, "isotope": "61Ni", "quadrupole_coupling_size_MHz": 20.2, "highest_NQR_line_MHz": 10.3}, "C1": {"Vzz_1e21_V_per_m2": -2.98, "asymmetry": 0.9}, "C2": {"Vzz_1e21_V_per_m2": 2.03, "asymmetry": 0.1}, "C3": {"Vzz_1e21_V_per_m2": 2.37, "asymmetry": 0.99}, "C4": {"Vzz_1e21_V_per_m2": 3.98, "asymmetry": 0.05}, "C5": {"Vzz_1e21_V_per_m2": 1.88, "asymmetry": 0.64}, "C6": {"Vzz_1e21_V_per_m2": 4.44, "asymmetry": 0.13}, "C7": {"Vzz_1e21_V_per_m2": 1.73, "asymmetry": 0.81}, "C8": {"Vzz_1e21_V_per_m2": 2.09, "asymmetry": 0.07}, "C9": {"Vzz_1e21_V_per_m2": -2.79, "asymmetry": 0.7}, "C10": {"Vzz_1e21_V_per_m2": -3.63, "asymmetry": 0.55}, "N1": {"Vzz_1e21_V_per_m2": 3.96, "asymmetry": 0.95, "isotope": "14N", "quadrupole_coupling_size_MHz": 1.96, "highest_NQR_line_MHz": 1.93}, "N2": {"Vzz_1e21_V_per_m2": -8.45, "asymmetry": 0.25, "isotope": "14N", "quadrupole_coupling_size_MHz": 4.18, "highest_NQR_line_MHz": 3.39}, "N3": {"Vzz_1e21_V_per_m2": -7.62, "asymmetry": 0.37, "isotope": "14N", "quadrupole_coupling_size_MHz": 3.77, "highest_NQR_line_MHz": 3.17}, "N4": {"Vzz_1e21_V_per_m2": -4.83, "asymmetry": 0.41, "isotope": "14N", "quadrupole_coupling_size_MHz": 2.39, "highest_NQR_line_MHz": 2.03}, "H1": {"Vzz_1e21_V_per_m2": 2.95, "asymmetry": 0.07, "isotope": "2H", "quadrupole_coupling_size_MHz": 0.204, "highest_NQR_line_MHz": 0.157}, "H2": {"Vzz_1e21_V_per_m2": 3.45, "asymmetry": 0.2, "isotope": "2H", "quadrupole_coupling_size_MHz": 0.238, "highest_NQR_line_MHz": 0.191}, "H3": {"Vzz_1e21_V_per_m2": 2.83, "asymmetry": 0.05, "isotope": "2H", "quadrupole_coupling_size_MHz": 0.196, "highest_NQR_line_MHz": 0.149}, "H4": {"Vzz_1e21_V_per_m2": 3.56, "asymmetry": 0.19, "isotope": "2H", "quadrupole_coupling_size_MHz": 0.246, "highest_NQR_line_MHz": 0.196}, "H5": {"Vzz_1e21_V_per_m2": 2.87, "asymmetry": 0.1, "isotope": "2H", "quadrupole_coupling_size_MHz": 0.199, "highest_NQR_line_MHz": 0.154}, "H6": {"Vzz_1e21_V_per_m2": 2.79, "asymmetry": 0.05, "isotope": "2H", "quadrupole_coupling_size_MHz": 0.193, "highest_NQR_line_MHz": 0.147}, "H7": {"Vzz_1e21_V_per_m2": 2.89, "asymmetry": 0.09, "isotope": "2H", "quadrupole_coupling_size_MHz": 0.2, "highest_NQR_line_MHz": 0.154}, "H8": {"Vzz_1e21_V_per_m2": 2.98, "asymmetry": 0.07, "isotope": "2H", "quadrupole_coupling_size_MHz": 0.206, "highest_NQR_line_MHz": 0.158}, "H9": {"Vzz_1e21_V_per_m2": 3.38, "asymmetry": 0.19, "isotope": "2H", "quadrupole_coupling_size_MHz": 0.234, "highest_NQR_line_MHz": 0.187}, "H10": {"Vzz_1e21_V_per_m2": 3.21, "asymmetry": 0.21, "isotope": "2H", "quadrupole_coupling_size_MHz": 0.222, "highest_NQR_line_MHz": 0.178}, "H11": {"Vzz_1e21_V_per_m2": 2.8, "asymmetry": 0.08, "isotope": "2H", "quadrupole_coupling_size_MHz": 0.194, "highest_NQR_line_MHz": 0.149}, "H12": {"Vzz_1e21_V_per_m2": 3.2, "asymmetry": 0.16, "isotope": "2H", "quadrupole_coupling_size_MHz": 0.221, "highest_NQR_line_MHz": 0.174}, "H13": {"Vzz_1e21_V_per_m2": 2.78, "asymmetry": 0.09, "isotope": "2H", "quadrupole_coupling_size_MHz": 0.192, "highest_NQR_line_MHz": 0.148}, "Cl1": {"Vzz_1e21_V_per_m2": 7.91, "asymmetry": 0.37, "Vzz_axis": "towards a neighbouring Ni", "isotope": "35Cl", "quadrupole_coupling_size_MHz": 15.6, "highest_NQR_line_MHz": 7.99}, "Cl2": {"Vzz_1e21_V_per_m2": 8.05, "asymmetry": 0.13, "Vzz_axis": "towards a neighbouring Ni", "isotope": "35Cl", "quadrupole_coupling_size_MHz": 15.9, "highest_NQR_line_MHz": 7.98}, "Cl3": {"Vzz_1e21_V_per_m2": 10.9, "asymmetry": 0.47, "Vzz_axis": "towards a neighbouring Ni", "isotope": "35Cl", "quadrupole_coupling_size_MHz": 21.5, "highest_NQR_line_MHz": 11.1}}}, "structure": {"cell": {"a": 12.698, "b": 8.04, "c": 13.63, "beta": 105.13}, "sites": [["Ni", "4a", -0.0009, 0.1767, -0.0067], ["C", "4a", 0.006, 0.4557, 0.1204], ["C", "4a", 0.026, 0.442, 0.7039], ["C", "4a", 0.0496, 0.2171, 0.2196], ["C", "4a", 0.0606, 0.4851, 0.3001], ["C", "4a", 0.0718, 0.3156, 0.3083], ["C", "4a", 0.2407, 0.2189, 0.5939], ["C", "4a", 0.2483, 0.3881, 0.5862], ["C", "4a", 0.2692, 0.1403, 0.6893], ["C", "4a", 0.2845, 0.4847, 0.6747], ["C", "4a", 0.3049, 0.2361, 0.774], ["N", "4a", 0.0182, 0.2884, 0.1264], ["N", "4a", 0.058, 0.0504, 0.2267], ["N", "4a", 0.2949, 0.351, 0.1737], ["N", "4a", 0.3112, 0.4035, 0.7653], ["H", "4a", 0.0145, 0.3092, 0.6936], ["H", "4a", 0.0421, 0.0198, 0.6629], ["H", "4a", 0.0778, 0.4378, 0.8675], ["H", "4a", 0.0931, 0.0027, 0.7945], ["H", "4a", 0.0957, 0.2537, 0.3813], ["H", "4a", 0.2143, 0.1436, 0.5262], ["H", "4a", 0.2297, 0.4511, 0.5135], ["H", "4a", 0.2645, 0.007, 0.6966], ["H", "4a", 0.2714, 0.2902, 0.1063], ["H", "4a", 0.3179, 0.2857, 0.2398], ["H", "4a", 0.3299, 0.1882, 0.8507], ["H", "4a", 0.3402, 0.469, 0.8309], ["H", "4a", 0.4785, -0.006, 0.5441], ["Cl", "4a", 0.1647, 0.1614, 0.9633], ["Cl", "4a", 0.3537, 0.1911, 0.3941], ["Cl", "4a", 0.4532, 0.4073, -0.0002]], "relaxed_in": "r²SCAN+rVV10", "starting_structure": "a measured one from the Crystallography Open Database"}, "ground_state": {"method": "r²SCAN+rVV10", "program": "our DFT code", "energy_above_hull_meV_per_atom": 180, "magnetic_order": "ferromagnetic", "kind_of_order_is_decided_in_this_method": false}, "notes_on_the_results": {"notes": ["By Löwdin's projections, Cl1's p orbital along the axis of Vzz holds 1.80 electrons, and the two across it 1.92 each on average; Cl2's p orbital along the axis of Vzz holds 1.81 electrons, and the two across it 1.92 each on average; Cl3's p orbital along the axis of Vzz holds 1.77 electrons, and the two across it 1.93 each on average. These counts move charge from anions to cations, so they compare only between sites with like neighbours, and to about 0.03 electron. In our tests an imbalance of under 0.2 electron followed the gradient poorly.", "Where the asymmetry is near 1, Vzz's sign and axis say little.", "The remaining notes are on the crystal's structure and ground state.", "The magnetic order is undecided, since the lowest states are too close to rank with confidence. The spins lie 7.4 Å or more apart and hardly couple, so they would be paramagnetic at all but the lowest temperatures."]}, "run_times": {"this_property": ["Our DFT code, r²SCAN+rVV10 single point with electric field gradients (62 atoms, 64 k-points, spin-polarised): 4.3 min on 16 vCPUs (Intel Xeon).", "Our DFT code, r²SCAN+rVV10 single point (62 atoms, 64 k-points, spin-polarised): 4.8 min on 16 vCPUs (Intel Xeon).", "Together these used 2.4 vCPU-hours."]}}